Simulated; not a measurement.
{"formula": "NpTiCl6", "space_group": "C2/m", "property": "refractive index and optical absorption", "method": {"name": "r²SCAN+U+rVV10 by independent particles, moved to HSE06's gap, without excitons, local fields, phonons or spin–orbit coupling", "program": "dft", "known_error": "We have no test on magnets, and in our tests on 54 other crystals with direct gaps over 1.2 eV, it missed the refractive index measured below the gap by 3% on average."}, "notes": ["Spin–orbit coupling, which is left out, splits a partly filled f shell, and may change the gap and this spectrum markedly.", "HSE06 can hold up moments and open a false gap in a compound that is really a metal, as many with one d electron or a mixed valence are.", "The onsets share the error of HSE06's gap. We have no test on such magnets, and in our tests on four magnetic dioxides of actinides HSE06 missed the measured gap by 0.3 eV on average.", "Coordinates of k are in the reciprocal axes of the conventional cell.", "The remaining notes are on the crystal's structure and ground state.", "A partly filled 5f shell has several states in r²SCAN, and a calculation can end in one that is up to 0.1 eV per atom above the lowest, with another gap and another ranking of the magnetic orders.", "The ground state's moments on neptunium are the spins alone, without the orbital moments that spin–orbit coupling brings. The real moments on neptunium, and their order, may be quite different, or they may vanish.", "r²SCAN puts the filled 5f levels of neptunium too high and the empty ones too low, so the real gap may be much wider than r²SCAN's, as it was by 1.5 to 2 eV in our tests of three dioxides.", "With spin–orbit coupling a gap in r²SCAN+U+rVV10 is usually too narrow, so it needn't be nearer the real one than the gap without.", "r²SCAN+U+rVV10 can choose the wrong magnetic order, or give one to a crystal that really has none."], "caution": "The crystal's structure or ground state is in some doubt; see the notes after the results.", "structure": {"cell": {"a": 6.489, "b": 10.723, "c": 6.36, "beta": 106.51}, "sites": [["Np", "2a", 0, 0, 0], ["Ti", "2d", 0, 0.5, 0.5], ["Cl", "4i", 0.2496, 0, 0.7251], ["Cl", "8j", 0.2119, 0.3389, 0.7344]], "relaxed_in": "r²SCAN+U+rVV10 (U = 1.4 eV on Ti)", "starting_structure": "a calculated one from the Alexandria database"}, "values": {"refractive_index_at_long_wavelengths": 1.97, "electronic_permittivity": 3.89, "refractive_index_at_589_nm": 2.34, "refractive_index_at_589_nm_by_polarisation": {"along b": 1.87, "at 34° from c": 2.29, "at 51° from a": 2.77}, "birefringence_at_long_wavelengths": 0.27, "birefringence_at_589_nm": 0.897, "abbe_number": null, "onset_of_direct_absorption_at_1_per_μm_eV": 2.17, "onset_above_band_gap_eV": 0.11, "onset_of_direct_absorption_at_10_per_μm_eV": 2.27, "direct_absorption_at_589_nm_per_μm": 0, "efficiency_of_an_ideal_solar_cell_0.5_μm_thick_by_direct_absorption_percent": 16.8}, "ground_state": {"method": "r²SCAN+U+rVV10", "program": "dft", "energy_above_hull_meV_per_atom": 93, "magnetic_order": "ferromagnetic", "kind_of_order_is_decided_in_this_method": false}, "notes_on_the_results": {"notes": ["Every transition is moved up by 1.34 eV, which makes the least direct gap 2.14 eV, as in HSE06. The band gap in HSE06 is 2.06 eV, and without phonons nothing is absorbed between the two.", "The transition across r²SCAN+U+rVV10's least direct gap, at the zone-boundary point k = (0, 1, 0), is weak: its Kane energy 2|p|²/m is 0.05 eV, as a mean over polarisations. No transition at that point up to 3.0 eV higher has a mean Kane energy of 1 eV.", "Some polarisation reaches 1 per μm at 2.15 eV, and at 2.48 eV all of them do, a spread of 0.33 eV. The first polarisation lies at 23° from c and the last along b, 90° apart.", "Up to 9 eV, the mean ε₂, smoothed by 0.1 eV, has 5 peaks, of which the lowest in energy and the most prominent are 3.2 at 2.4 eV, 1.2 at 4.1 eV, 2.2 at 5.3 eV and 3.8 at 8.4 eV.", "The mean index doesn't rise from 656 nm to 486, where it is 2.16 and 1.72, so it has no Abbe number.", "Sunlight (AM1.5G) offers 13.3 mA/cm² above the band gap of 2.06 eV, of which a film 500 nm thick on a mirror, with no reflection at its front, absorbs 10.4 by direct transitions. With only the radiative loss of a perfect absorber with that gap, a film's efficiency would be 16.8%. That is as uncertain as the absorption near the edge.", "The shift exceeds the gap that it corrects, so the strength of the absorption near the edge is uncertain. Where that absorption is strong, the index is uncertain too, even at long wavelengths. In a magnet one shift for all transitions is crude, and those within an ion's own shell, which colour many such crystals, are missing. Local fields would lower the index and the absorption most for light polarised perpendicular to its layers. In our tests on four layered semiconductors, that index less the one within the layers was 0.2 to 0.6 too high, so a large birefringence may be half the real one, and a small one many times too small or of the wrong sign. With Np, spin–orbit coupling could lower the edge by anything from almost nothing to about 1.2 eV, and no value from this spectrum is corrected for that. If p, d or f levels of Np form a band edge, spin–orbit coupling mixes them, which can brighten a weak or forbidden transition, though not one that parity forbids, and can shrink the spread between polarisations. r²SCAN+U+rVV10 misplaces the f levels of Np, so the transitions from or to them are unreliable.", "The remaining notes are on the crystal's structure and ground state.", "The magnetic order is undecided, since the lowest states are too close to rank with confidence.", "The gap depends on the order: in r²SCAN+U+rVV10 and on the same k-points, another state, with opposed spins and no net moment, has a gap that is 0.08 eV wider."]}, "run_times": {"this_property": ["HSE06 single point with band energies, 2 runs (8 atoms, 30 k-points, bands at 6 k-points, spin-polarised): 2.1 to 3.6 min each on 16 vCPUs (Intel Xeon).", "PBEsol+U single point, 2 runs (8 atoms, 18 k-points, spin-polarised): 12 to 25 s each on 4 vCPUs (Intel Xeon).", "PBEsol+U search for the lowest filling of the orbitals (8 atoms, 18 k-points, spin-polarised, light settings): 78 s on 4 vCPUs (Intel Xeon).", "r²SCAN+U+rVV10 single point with independent-particle optics, 2 runs (8 atoms, 192 k-points, spin-polarised): 2.2 min (1 k-point for the optics, 30 empty bands) and 4.5 min (56 empty bands, k·p interpolation between the k-points) on 16 vCPUs (Intel Xeon).", "Together these used 3.4 vCPU-hours."]}}